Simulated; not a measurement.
{"formula": "SrNiPtGa2", "space_group": "P4/nmm", "property": "orbital make-up of the electronic states", "method": {"name": "r²SCAN, with Löwdin's projections of the states", "program": "our DFT code", "known_error": "In our tests on 61 crystals, our DFT code and VASP agreed within 0.05 eV on a centre and 1 point on a share nine times in ten, but another choice of orbitals often changes a share by 10 to 60% of itself, and typically moves a centre by 0.1 eV, or by 0.3 for an early metal's d and 0.7 for a metal's p."}, "notes": ["Our DFT code projects the states on free atoms' orbitals, made orthogonal by Löwdin's method, and our own script averages over energy, so counts and shares are approximate.", "A shell's centre is the mean energy of the middle 80% of its filled states, over all its element's atoms, and its marks are the means around their 10% and 90% points. Its count includes its share of the bonds, so a formally empty shell has one too.", "Energies are from the Fermi level, and states are counted down to −12 eV, or −17 for Ga 4s and Ga 4p. A shell may have gaps between its marks, so its centre is a mean and needn't be a level. Weight in a distant band can pull a mark far out, and the centre too.", "Densities of states are of both spins, and are converged to about 5%, except beside narrow peaks and in dips. Those at the Fermi level are averaged over about 0.1 eV, so beside a steep edge they take in its tail.", "The rest of the states lies in shells that aren't named, such as most elements' outer s, or in no orbital, as between the atoms. Most metals' empty p shells aren't projected on, so their neighbours' counts and shares take in part of that weight.", "The empty d shell of Sr is projected on for the shares, and not for the counts.", "The d shell of Sr is wide enough to take in part of the neighbours' states, so its weight at the Fermi level can be too high.", "These states are calculated without spin–orbit coupling, which would split Pt 5d."], "structure": {"origin_choice": 2, "cell": {"a": 4.321, "c": 10.042}, "sites": [["Sr", "2c", 0.25, 0.25, 0.2388], ["Ni", "2a", 0.75, 0.25, 0], ["Pt", "2c", 0.25, 0.25, 0.6361], ["Ga", "2b", 0.75, 0.25, 0.5], ["Ga", "2c", 0.25, 0.25, 0.894]], "relaxed_in": "r²SCAN", "starting_structure": "a calculated one from the Open Quantum Materials Database"}, "values": {"filled_shells": {"Ni 3d": {"electrons_per_atom": 8.9, "centre_eV": -1.72, "lower_mark_eV": -2.7, "upper_mark_eV": -0.9}, "Pt 5d": {"electrons_per_atom": 9.1, "centre_eV": -3.54, "lower_mark_eV": -5.0, "upper_mark_eV": -2.2}, "Ga 4s": {"electrons_per_atom": 1.3, "centre_eV": -6.61, "lower_mark_eV": -8.8, "upper_mark_eV": -1.8}, "Ga 4p": {"electrons_per_atom": 2.4, "centre_eV": -3.0, "lower_mark_eV": -6.3, "upper_mark_eV": -0.5}}, "states_at_the_fermi_level_per_eV_per_atom": 0.5, "mean_states_per_eV_per_atom_in_ranges_from_the_fermi_level": {"−1.5 to 0 eV": 0.75, "−0.3 to 0 eV": 0.57, "0 to 0.3 eV": 0.47, "0 to 1.5 eV": 0.44}, "shares_at_the_fermi_level_percent": {"Ga 4p": 35, "Ni 3d": 28, "Sr 4d": 13, "Pt 5d": 10, "Ga 4s": 6, "the rest": 8}, "states_at_the_fermi_level_per_eV_per_atom_of_its_element": {"Sr 4d": 0.33, "Ni 3d": 0.68, "Pt 5d": 0.25, "Ga 4s": 0.075, "Ga 4p": 0.43}}, "ground_state": {"method": "r²SCAN", "program": "our DFT code", "energy_above_hull_meV_per_atom": 28, "magnetic_order": "none"}, "notes_on_the_results": {"notes": ["Within 1.5 eV of the Fermi level the density of states, per eV and atom and averaged over about 0.1 eV, is highest (2.07) at −1.45 eV. It stays above half of that from −2.38 to −1.23 eV, which reaches beyond those 1.5 eV. Within 1.5 eV of the Fermi level it is lowest (0.33) at the upper end of that range."]}, "run_times": {"this_property": ["Our DFT code, r²SCAN single point with density of states, 2 runs (10 atoms, 256 k-points, 1,575-point k-mesh for the density of states): 18 to 20 s each on 16 vCPUs (AMD EPYC).", "Of these, the runs added for the analysis of the shells (methods run: r²SCAN) used 4.8 vCPU-minutes.", "Of these, the runs added for the analysis of the Fermi level (methods run: r²SCAN) used 5.3 vCPU-minutes.", "A calculation may also rest on runs that weren't added for it."]}}